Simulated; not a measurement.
{"formula": "Sr4BiSbO", "space_group": "I4mm", "property": "infrared spectrum", "method": {"name": "r²SCAN+rVV10, from the harmonic vibrations at Γ and the Born charges, with the response to a field in r²SCAN", "program": "dft", "known_error": "In our tests of r²SCAN on 200 measured infrared and Raman lines of 41 crystals, half of the frequencies were within 1.6% and nine in ten within 7%, soft ones worst, but no intensity was compared with a measurement."}, "notes": ["By symmetry, the optical modes are B1, seen in Raman spectra alone; and 5A1 + 6E, seen in both Raman and infrared spectra.", "Only a few kinds of bond are examined in naming a mode's motion, so it may also stretch others.", "The lines are at their harmonic, transverse frequencies. Stability away from Γ wasn't calculated. Intensities are areas, averaged over directions and for a mole of the formula as it's written. A relative one has the largest as 100, and is null where symmetry forbids the line. Brackets give the direction of the field that is absorbed. Only the main shares of the kinetic energy are given.", "The values leave out spin–orbit coupling.", "The remaining notes are on the crystal's structure and ground state.", "Without spin–orbit coupling, the gap in r²SCAN+rVV10 of a compound of Pb, Bi or Po can be far wider than the real one, as it is in PbTe and Bi₂Te₃.", "With spin–orbit coupling a gap in r²SCAN+rVV10 is usually too narrow, so it needn't be nearer the real one than the gap without."], "values": {"infrared_active_lines": 11, "strongest_line_cm-1": 294, "its_intensity_km_per_mol": 1450, "total_intensity_km_per_mol": 2909, "highest_polar_longitudinal_frequency_cm-1": 333, "lines": [{"frequency_cm-1": 61, "symmetry": "E (⊥ c)", "relative_intensity": 0, "raman_active": true, "kinetic_energy": "Bi 46%, Sr 29%, Sb 24%"}, {"frequency_cm-1": 82, "symmetry": "A1 (∥ c)", "relative_intensity": 9, "raman_active": true, "kinetic_energy": "Sr 58%, Bi 26%"}, {"frequency_cm-1": 85, "symmetry": "E (⊥ c)", "relative_intensity": 13, "raman_active": true, "kinetic_energy": "Sr 87%"}, {"frequency_cm-1": 95, "symmetry": "B1", "relative_intensity": null, "raman_active": true, "kinetic_energy": "Sr 100%"}, {"frequency_cm-1": 96, "symmetry": "E (⊥ c)", "relative_intensity": 10, "raman_active": true, "kinetic_energy": "Sr 81%"}, {"frequency_cm-1": 100, "symmetry": "A1 (∥ c)", "relative_intensity": 0, "raman_active": true, "kinetic_energy": "Sr 46%, Bi 43%"}, {"frequency_cm-1": 102, "symmetry": "E (⊥ c)", "relative_intensity": 14, "raman_active": true, "kinetic_energy": "Sb 50%, Sr 49%"}, {"frequency_cm-1": 125, "symmetry": "A1 (∥ c)", "relative_intensity": 18, "raman_active": true, "kinetic_energy": "Sb 57%, Sr 41%"}, {"frequency_cm-1": 136, "symmetry": "A1 (∥ c)", "relative_intensity": 0, "raman_active": true, "kinetic_energy": "Sr 78%, Sb 17%"}, {"frequency_cm-1": 160, "symmetry": "E (⊥ c)", "relative_intensity": 8, "raman_active": true, "kinetic_energy": "Sr 97%"}, {"frequency_cm-1": 243, "symmetry": "A1 (∥ c)", "relative_intensity": 27, "raman_active": true, "kinetic_energy": "O 73%, Sr 27%", "motion": "stretches Sr–O"}, {"frequency_cm-1": 294, "symmetry": "E (⊥ c)", "relative_intensity": 100, "raman_active": true, "kinetic_energy": "O 93%", "motion": "stretches Sr–O"}]}, "structure": {"cell": {"a": 4.967, "c": 17.503}, "sites": [["Sr", "2a", 0, 0, 0], ["Sr", "2a", 0, 0, 0.3391], ["Sr", "4b", 0, 0.5, 0.1612], ["Bi", "2a", 0, 0, 0.8021], ["Sb", "2a", 0, 0, 0.5263], ["O", "2a", 0, 0, 0.1493]], "relaxed_in": "r²SCAN+rVV10", "starting_structure": "a calculated one, made by putting other elements into a structure from the Materials Project or the Crystallography Open Database and relaxing it with the learned potential PET-OMat"}, "ground_state": {"method": "r²SCAN+rVV10", "program": "dft", "energy_above_hull_meV_per_atom": 0, "magnetic_order": "none"}, "notes_on_the_results": {"notes": ["The Born charges, as means over directions and each element's atoms, are 2.32 for Sr, −2.95 for Bi, −3.17 for Sb and −3.15 for O."]}, "run_times": {"this_property": ["r²SCAN+rVV10 finite-difference Γ-point phonons with their ground state (7 atoms, 100 k-points): 49 s on 16 vCPUs (AMD EPYC).", "r²SCAN DFPT permittivity and Born charges with their ground state (7 atoms, 100 k-points, 600-point k-mesh for the density and further k-points of its own for the field's response): 56 s on 16 vCPUs (AMD EPYC).", "Together these used 28 vCPU-minutes."]}}